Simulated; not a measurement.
{"subject": "Diffusion of one Pt adatom on graphene under 1.5% of biaxial tension", "series": ["Adatoms on graphene under 1.5% of biaxial tension, in which the adatom changes", "Pt adatoms on graphene, under strain, in which the biaxial strain changes"], "substrate": "The cell has C₅₀ and one adatom, in 12.46 × 12.46 Å at 60°, and is 15.5 Å high. The sheet is free-standing, with no atom held, and its unstrained r²SCAN+rVV10 lattice constant is 2.455 Å. The clean slab was relaxed in each semilocal method, also from one random shake, which found nothing lower by over 0.02 eV.", "method": {"r²SCAN+rVV10": "Plane-wave PAW in the DFT code, with a cutoff of 570 eV (the middle of a smooth one), 4 × 4 k-points centred on Γ, Gaussian smearing of 0.05 eV extrapolated to zero, and a dipole correction. Spin is collinear, with a free moment. Each site and saddle is converged to 0.03 eV/Å on DFT's own forces, and each saddle's DFT curvature along its path is negative or nearly zero, unless a doubt says otherwise. Forces had an SCF tolerance of 1e-6 eV an atom, which is looser than the default. Each energy had the default, and the program's search for lower electronic states.", "rev-vdW-DF2": "Converged in the same way at its own lattice constant (+0.4%), with a cutoff of 420 eV. Its points began at r²SCAN+rVV10's, and it had no search of its own for other sites or paths.", "PBEsol": "Converged in the same way at its own lattice constant (+0.2%), with a cutoff of 420 eV. Its points began at r²SCAN+rVV10's, and it had no search of its own for other sites or paths.", "search": "The learned potential PET-MAD-S v1.6.0 and then PET-OMAD-S v1.0.0, corrected to this case's 9 r²SCAN+rVV10 points, proposed the structures. From 4 unlike places it found 1 site and traced 1 path between sites. Exchange with the surface's atoms isn't covered. Every energy here is DFT's, but which sites a saddle joins, and the stability of each point in other directions, rest on that corrected potential.", "left_out": "The energies have no zero-point or thermal part, and no spin–orbit coupling. The cell is neutral, and the surface has no defects but those named."}, "known_errors": ["Against 87 measured barriers on flat faces, mostly of metals, r²SCAN+rVV10's median error is 26% (0.08 eV), more often too high than too low, which misses our mark of 20%. Between cases that share an adatom or a substrate and differ by over 0.1 eV, it has the right order in 169 of 186 pairs, with a mean error of 47% of the mean difference. The measurements have errors too, and those of different laboratories sometimes differ severalfold. Only 9 of them aren't on metals (Ge(001), Si(001), TiO2(110), graphene), and there the median error is 31% (0.09 eV), or 26% in PBEsol.", "Against 26 measured adsorption energies of metal atoms, nearly all on metals, r²SCAN+rVV10's median error is 26% (0.53 eV; always guessing the measured median gives 15%), and it binds too strongly in 21. That misses our mark of 10%.", "A harder search from other starts, begun on another potential, was made for 10 random cases of this sort. It changed 1 of 8 barriers by over 0.03 eV (+0.03 eV), and 1 more had a value in only one of the searches. Rearranged structures are only met by chance, and it met one over 0.1 eV below the usual search's lowest in none of those cases. In one its lowest site was 0.4 eV (15%) higher.", "In 5 random cases on sheets, a wider cell changed barriers by a mean of 0.01 eV (2% of their mean size) and at most 0.02 eV, and adsorption energies by a mean of 0.03 eV (1% of their mean size) and at most 0.08 eV. In 1 case the larger cell gave no barrier."], "meanings": "An adsorption energy is from the clean slab and the free atom, and is negative where the atom binds. A barrier for hopping is the highest saddle on the lowest route that was found from the adatom's lowest site to a copy of it, less that site's energy. A structure counts as rearranged, and not as a site, if an atom of the slab has left its place, or if the adatom lies over 2 Å below where it would touch the slab from above (by covalent radii).", "energies_eV": {"barrier for hopping, in the easiest direction": {"r²SCAN+rVV10": 0.176, "rev-vdW-DF2": 0.154, "PBEsol": 0.155}, "adsorption energy": {"r²SCAN+rVV10": -1.845, "rev-vdW-DF2": -1.962, "PBEsol": -2.22}}, "agreement_between_methods": ["The barrier for hopping spans 0.022 eV among these 3 methods, or 14% of their mean size.", "The adsorption energy spans 0.375 eV among these 3 methods, or 19% of their mean size.", "They agree on the sign of each energy that more than one of them gives."], "rates_per_second": {"about": "At 25, 100, 250 and 400 °C, for crossing one copy of that saddle from the site that its barrier counts from, by transition-state theory with no tunnelling or recrossing. Every method takes r²SCAN+rVV10's prefactors, which treat the adatom alone, on a held slab, as a quantum harmonic oscillator. The prefactors haven't been checked against measurements, and an error of 0.1 eV in a barrier changes a rate 49-fold at 25 °C and 5.6-fold at 400 °C.", "hopping, in the easiest direction": {"prefactor": "2.1e12, 2.1e12, 2.1e12, 2.1e12 (from vibrations of 1.5, 1.7 and 4.9 THz at the site, and 1.3 and 4.7 THz across the saddle)", "note": "The barrier is under 3 kT from 400 °C in rev-vdW-DF2 and PBEsol. The motion is then no longer by separate hops, and the rate is only a scale.", "r²SCAN+rVV10": "2.2e9, 8.7e9, 4.2e10, 9.9e10", "rev-vdW-DF2": "5.2e9, 1.7e10, 6.8e10, 1.4e11", "PBEsol": "5.0e9, 1.7e10, 6.6e10, 1.4e11", "fastest_over_slowest": "2.4, 2, 1.6, 1.5"}}, "routes_in_r²SCAN+rVV10": {"barrier for hopping, in the easiest direction": "Routes of this height span the whole plane. On the corrected potential one of them has 2 moves, of 1.2 and 1.2 Å, and advances by (1.2, 2.2) Å."}, "sites_and_saddles_in_r²SCAN+rVV10": {"lowest site": {"place": "a bond's middle", "nearest_neighbours_A": "2 C at 2.07", "height_over_the_clean_slab's_outermost_atom_A": 2.13, "most_displaced_atom_of_the_slab": "C, by 0.20 Å", "adatom's_Bader_charge_e": 0.03, "adatom's_Hirshfeld_moment_muB": 0.0, "change_in_the_work_function_eV": -0.19, "atoms_around_the_adatom_A": "Pt 0.00 0.00 0.00; C 0.00 0.74 -1.93; C 0.00 -0.74 -1.93; C -1.27 1.45 -2.07; C -1.27 -1.46 -2.07; C 1.27 1.45 -2.07; C 1.27 -1.46 -2.07; C -2.50 0.72 -2.13; C -2.50 -0.73 -2.13; C 2.50 0.72 -2.13; C 2.50 -0.73 -2.13; C -1.25 2.88 -2.12; C -1.25 -2.88 -2.12; C 1.25 2.88 -2.12; C 1.25 -2.88 -2.12; C 0.00 3.60 -2.12; C 0.00 -3.60 -2.12"}, "saddle of the hop": {"energy_over_the_lowest_site_eV": 0.176, "place": "0.3 Å from the site above C", "nearest_neighbours_A": "1 C at 2.01, 1 C at 2.38, 1 C at 2.39", "height_over_the_clean_slab's_outermost_atom_A": 2.1, "most_displaced_atom_of_the_slab": "C, by 0.13 Å", "adatom's_Bader_charge_e": 0.05, "adatom's_Hirshfeld_moment_muB": 0.0, "change_in_the_work_function_eV": -0.21, "adatom's_rough_share_of_the_motion_along_the_path": 0.71, "atoms_around_the_adatom_A": "Pt 0.00 0.00 0.00; C 0.31 0.19 -1.98; C 0.29 -1.28 -1.98; C -0.97 0.91 -1.99; C 1.57 0.91 -2.08; C -0.96 -1.99 -2.08; C -2.21 0.17 -2.08; C 1.55 -1.99 -2.05; C -0.96 2.35 -2.06; C -2.20 -1.27 -2.12; C 2.80 0.18 -2.11; C 1.55 2.34 -2.11; C 2.79 -1.26 -2.10; C 0.29 3.06 -2.10; C -0.95 -3.42 -2.10; C -3.45 0.90 -2.10"}}, "clean_surface": {"work_function_eV": {"r²SCAN+rVV10": 4.4, "rev-vdW-DF2": 4.52, "PBEsol": 4.44}}, "free_atom": {"moment_muB": {"r²SCAN+rVV10": 2.0, "rev-vdW-DF2": 2.0, "PBEsol": 2.0}, "has_fractional_occupations_in": ["rev-vdW-DF2", "PBEsol"]}, "run_times": ["r²SCAN+rVV10 scan of a sheet's lattice constant in the DFT code (2 atoms): 6 s on 8 vCPUs (AMD EPYC).", "r²SCAN+rVV10 relaxation of a clean slab (50 atoms): 68 s on 16 vCPUs (AMD EPYC).", "search for sites and paths on the learned potential PET-MAD-S v1.6.0 (51 atoms): 39 s on 8 vCPUs (Intel Xeon).", "r²SCAN+rVV10 single points that steer the search in the DFT code, 2 runs (51 atoms): 17 to 33 s each on one H100.", "search for sites and paths on the learned potential PET-OMAD-S v1.0.0, corrected to the DFT points so far, 3 runs (51 atoms): 43 to 63 s each on 8 vCPUs (AMD EPYC, Intel Xeon).", "r²SCAN+rVV10 points that settle a minimum, and its search for lower states, in the DFT code (51 atoms): 31 s on one H100.", "r²SCAN+rVV10 points that settle a saddle, and its search for lower states, in the DFT code (51 atoms): 36 s on one H100.", "r²SCAN+rVV10 single point of a clean slab, with the search for lower states, in the DFT code (50 atoms): 16 s on one H100.", "r²SCAN+rVV10 states of a free atom in the DFT code (1 atoms): 323 s on 8 vCPUs (AMD EPYC).", "r²SCAN+rVV10 single points for the adatom's vibrations in the DFT code, 2 runs (51 atoms): 16 to 17 s each on one H100.", "rev-vdW-DF2 scan of a sheet's lattice constant in the DFT code (2 atoms): 8 s on 8 vCPUs (AMD EPYC).", "rev-vdW-DF2 relaxation of a clean slab, 2 runs (50 atoms): 16 to 92 s each on 16 vCPUs (AMD EPYC, AMD EPYC 9755).", "rev-vdW-DF2 single point of a clean slab, with the search for lower states, in the DFT code (50 atoms): 80 s on 16 vCPUs (AMD EPYC 9755).", "rev-vdW-DF2 states of a free atom in the DFT code (1 atoms): 41 s on 8 vCPUs (AMD EPYC).", "rev-vdW-DF2 points that settle a minimum, and its search for lower states, in the DFT code (51 atoms): 29 s on one H100.", "rev-vdW-DF2 points that settle a saddle, and its search for lower states, in the DFT code (51 atoms): 60 s on one H100.", "PBEsol scan of a sheet's lattice constant in the DFT code (2 atoms): 5 s on 8 vCPUs (AMD EPYC).", "PBEsol relaxation of a clean slab, 2 runs (50 atoms): 7 to 94 s each on 16 vCPUs (AMD EPYC, AMD EPYC 9755).", "PBEsol single point of a clean slab, with the search for lower states, in the DFT code (50 atoms): 57 s on 16 vCPUs (AMD EPYC 9755).", "PBEsol states of a free atom in the DFT code (1 atoms): 16 s on 8 vCPUs (AMD EPYC).", "PBEsol points that settle a minimum, and its search for lower states, in the DFT code (51 atoms): 28 s on one H100.", "PBEsol points that settle a saddle, and its search for lower states, in the DFT code (51 atoms): 40 s on one H100."]}